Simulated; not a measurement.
{"formula": "BaSr4O5", "space_group": "C2/m", "property": "band gap under pressure", "method": {"name": "r²SCAN, from cells of slightly less and more volume with the shape and atoms relaxed, at 0 K", "program": "dft", "known_error": "In our tests of r²SCAN on nine mostly stiff crystals without moments, the gap's dE/d ln V was on average 1.0 eV from the measured one and its dE/dP 7 meV per GPa, though a soft crystal's error per GPa can be many times that."}, "notes": ["The remaining notes are on the crystal's structure and ground state.", "The gap in r²SCAN is typically 20 to 30% too narrow, by our tests."], "structure": {"cell": {"a": 12.295, "b": 3.698, "c": 9.095, "beta": 119.55}, "sites": [["Ba", "2a", 0, 0, 0], ["Sr", "4i", 0.1982, 0, 0.7963], ["Sr", "4i", 0.399, 0, 0.5952], ["O", "2c", 0, 0, 0.5], ["O", "4i", 0.2038, 0, 0.309], ["O", "4i", 0.3943, 0, 0.108]], "relaxed_in": "r²SCAN", "starting_structure": "a calculated one from the Alexandria database"}, "values": {"gap_slope_with_pressure_meV_per_GPa": -16.9, "gap_slope_with_log_volume_eV": 1.49, "least_direct_gap_slope_with_log_volume_eV": 1.45, "hydrostatic_bulk_modulus_GPa": 88.2}, "ground_state": {"method": "r²SCAN", "program": "dft", "energy_above_hull_meV_per_atom": 17, "band_gap_eV": 3.41, "magnetic_order": "none"}, "notes_on_the_results": {"notes": ["With 2% less and more volume (steps of 0.02 in ln V), and the shape and atoms relaxed, the pressure changes by +1.84 and −1.68 GPa, which is a bulk modulus of 88.2 GPa. Each 1% of volume changes a by 0.32%, b by 0.34% and c by 0.33%, and the angles too.", "The r²SCAN gap changes by −31 meV when squeezed and by +29 meV when stretched, so dE/d ln V is 1.49 eV and dE/dP is −16.9 meV per GPa.", "The least direct gap changes by −30 meV when squeezed and by +28 meV when stretched, so its dE/d ln V is 1.45 eV and its dE/dP is −16.4 meV per GPa."]}, "run_times": {"this_property": ["r²SCAN relaxation in a fixed cell, 7 runs (10 atoms, 216 k-points): from 6 s (2 steps) to 10 s (3 steps) on 16 vCPUs (AMD EPYC), summing to 58 s.", "r²SCAN single point with band energies, 3 runs (10 atoms, 54 k-points, bands at 62 k-points): 11 to 32 s each on 4 vCPUs, summing to 73 s.", "Together these used 20 vCPU-minutes."]}}